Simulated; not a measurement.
{"stack_from_the_bottom_up": "Ru2Al3(110) | about 7.5 Cl atoms per nm² | Ru2Al3(110)", "subject": "The electrical resistance and the adhesion of a join that holds foreign atoms, such as an etch, a precursor or the air leaves, as at the floor of a via in a chip's wiring.", "series": ["Conductors on both sides of about 7.5 Cl atoms per nm² (what changes is the conductor)", "About 7.5 foreign atoms per nm² between two crystals of Ru2Al3(110) (what changes is their element)"], "method": {"structure": "Plane-wave PAW r²SCAN in our DFT code, at 0 K, with a smooth cutoff centred on 450 eV and no spin–orbit coupling. The slab has 105 atoms and 62 Å², with vacuum beyond it and a dipole correction. Its crystals share one plane lattice, at which each bulk was relaxed along the normal. Each lead's outer planes keep that bulk's spacing, and the upper ones move as one block. The rest was relaxed with 12 k-points in the plane and 0.2 eV of Gaussian smearing, without spin.", "search": "The learned potentials PET-MAD-XS and PET-MAD proposed forms, in 765 relaxations and short anneals. Those varied each crystal's translation and twin, the foreign atoms' places, those of a compound's unlike atoms, and the number of each lead's atoms at its face (by whole formula units), which come from or go to its bulk. 4 of 4 independent searches ended within 0.01 J/m² of PET-MAD's lowest. r²SCAN relaxed 13 forms, and the lowest that kept both leads' crystals whole is given. The faces, their orientation and the repeat were chosen, and the foreign atoms were kept at the join and from forming a gas's molecules, so their loss wasn't tried.", "resistance": "Landauer transmission at zero bias between two semi-infinite perfect crystals, from plane-wave PAW DFT in our DFT code, in r²SCAN, PBEsol and LAK (the meta-GGA of Lebeda, Aschebrock and Kümmel), all on one structure. The junction's potential comes from a slab of 205 atoms, with about 15 Å or more of each crystal, k-points that span 38 Å or more, a Gaussian smearing of 0.1 eV and no search for lower electronic states. Each crystal's potential comes from a bulk run of its own. The plane waves fade out smoothly around 450 eV in r²SCAN, 390 eV in PBEsol and 570 eV in LAK. The conductance per area, G, is averaged over the electrons' energies at 300 K, with the atoms at rest, and is summed over 86 inequivalent k-points in r²SCAN, on a fixed mesh of 14×12. With G₁ and G₂ the perfect crystals' ballistic conductances, the specific resistance is 1/G − (1/G₁ + 1/G₂)/2, a formula that takes the arriving electrons' directions to be randomised. 1 fΩ m² is 10⁻¹⁵ Ω m².", "adhesion": "The work of separation is the least that was found for a cut at the join, with the foreign atoms free to take any place on either face, so a fast crack may need more. The leads' atoms only relax after each such move, though that can rebuild a face. None comes from or goes to the bulk on parting, so the faces keep any vacancies of the join. The potentials relaxed 870 partings, and r²SCAN their best 6. Those came from two independent searches, whose works differed by 0.01 J/m² (5.7%). They tried other places for the foreign atoms only in cuts that ran among them or within about a plane of the nearest, though then from any depth, and only relaxed the other cuts. Each half keeps the stack's plane lattice, and was shaken and relaxed by r²SCAN, with no other search for reconstructions. The energies are single points with 30 k-points and 0.15 eV of smearing, extrapolated to none, each with a search for lower electronic states, which tries other magnetic orders in r²SCAN only. PBEsol and RPBE use r²SCAN's structures, scaled evenly to their own mean volume of the two leads."}, "checks_and_errors": {"resistance": "This method missed its lab check. On sharp joins of 27 pairs of elemental metals, the main method differed from the resistances measured in cold, mostly sputtered multilayers by a factor of 1.8 on average, with 16 too high, and several off by over threefold. A magnet counted by a quarter of the sum of its two spins' resistances. Without the 4 pairs that mix most in those samples the mean factor was 1.6. Where two pairs' measurements differ by over 75%, it ordered them rightly 83% of the time. Through a layer of h-BN it was many orders of magnitude under the one measurement, whose transferred sheet may not have been in clean contact. We found no usable measurement for a conducting liner, a residue or a compound's join. As a second code, SIESTA with TBtrans repeated 88 of our smaller junctions in PBEsol, on the same structures and by the same formula. Of those, 53 had a liner or residue, and 81 were drawn at random. It gave no result on 2 more. It hadn't finished 2 more. Our DFT code's whole resistance differed from SIESTA's by a median 1.9%, and by at most 17%.", "adhesion": "Works of adhesion missed our lab check, on 12 similar pairs, nearly all with Cu. Clean cells at 0 K differed from the measurements, most of which were made hot, by 99% of their size on average (10 too high).", "our_tests_of_these_stacks": "In 12 stacks, longer leads with refined k-points moved the resistance by under 4%, but by 9% through graphene. In eight, denser k-points moved the work by under 1%. The structure is far less sure. Nearly tied forms have differed twofold in resistance. In ten such joins a repeat of 1.6 to 2 times the area, with nearly the same amount, changed the resistance by a median 11% and by up to 33%. It changed the work by a median 11% and by up to 43%, except that the weakest join's doubled. Those changes include any misses of the searches. In 12 drawn at random, a search of twice the effort from another seed ended over 0.01 J/m² lower twice and higher twice, by up to 0.09 J/m² (about 4% of a typical work). ", "limits": "A join with foreign atoms is in the lowest form that was found with the conductors' faces free to rearrange, and not as a process would leave it. Leads of one conductor are aligned or twinned, so their clean join has no ordinary grain boundary and little or no resistance, whereas two conductors' has its own. The repeat is too small for wide islands. Semilocal functionals can make an oxide or a halide conduct too well."}, "layers_in_r²SCAN": {"lower Ru2Al3": {"crystal": "Os2Al3 type", "surface_cells": 2, "principal_strains_in_the_plane_percent": [0.0, 0.0], "strain_along_the_normal_percent": 0.0}, "Cl": {"atoms": {"Cl": 5}, "atoms_per_nm2": 8.0, "range_of_their_heights_A": 0.72}, "upper Ru2Al3": {"crystal": "Os2Al3 type", "surface_cells": 2, "principal_strains_in_the_plane_percent": [0.0, 0.0], "strain_along_the_normal_percent": 0.0, "least_angle_between_its_closest_rows_and_those_of_the_crystal_below_deg": 0}, "the_conductor's_atoms_at_the_join_beyond_two_perfect_faces": 0}, "resistance": {"by_method": {"r²SCAN": {"specific_resistance_fOhm_m2": 3.94, "conductance_per_fOhm_m2": 0.1699, "perfect_crystal's_ballistic_conductance_per_fOhm_m2": 0.514, "percent_of_channels_reflected": 66.9, "change_in_the_resistance_on_every_other_k_point_percent": -0.4}, "PBEsol": {"specific_resistance_fOhm_m2": 3.49, "conductance_per_fOhm_m2": 0.1849, "perfect_crystal's_ballistic_conductance_per_fOhm_m2": 0.52, "percent_of_channels_reflected": 64.5, "change_in_the_resistance_on_every_other_k_point_percent": -0.5}, "LAK": {"specific_resistance_fOhm_m2": 4.48, "conductance_per_fOhm_m2": 0.1551, "perfect_crystal's_ballistic_conductance_per_fOhm_m2": 0.508, "percent_of_channels_reflected": 69.5, "change_in_the_resistance_on_every_other_k_point_percent": -0.2}}, "range_across_methods_as_percent_of_their_mean": 25.0, "what_it_adds_to_a_via_of_10_by_10_nm_in_r²SCAN_ohm": 39.4}, "adhesion": {"the weakest cut": {"work_of_separation_J_m2": {"r²SCAN": 0.26, "PBEsol": 0.3, "RPBE": -0.07}, "Cl_atoms_on_each_half": {"lower": 2, "upper": 3}, "outer_layers_of_each_relaxed_half_ending_at_its_face": {"lower": "6 Al + 4 Ru / 6 Al + 4 Ru / 2 Cl", "upper": "6 Al + 4 Ru / 3 Cl"}, "work_functions_of_the_parted_faces_in_r²SCAN_eV": {"lower half": 5.07, "upper half": 5.36}}}, "other_low_forms": [{"r²SCAN_energy_over_the_given_form_J_m2": 0.028, "r²SCAN_specific_resistance_fOhm_m2": 5.38}, {"r²SCAN_energy_over_the_given_form_J_m2": 0.098, "r²SCAN_specific_resistance_fOhm_m2": 6.08}], "with_copper_for_comparison": {"Cu(111) | about 7.5 Cl atoms per nm² | Cu(111)": {"specific_resistance_fOhm_m2": {"r²SCAN": 3.69, "PBEsol": 2.92, "LAK": 4.34}, "work_of_separation_J_m2": {"r²SCAN": 0.26, "PBEsol": 0.26, "RPBE": -0.12}}}, "bonds_and_charges_in_r²SCAN": {"Cl": {"its_atoms": {"Cl": {"atoms": 5, "mean_bader_charge_e": -0.65}}, "their_neighbours": {"Cl-Al": {"shortest_A": 2.26, "within_2.68_A": {"for_each_atom": 0.6, "mean_A": 2.47}}, "Cl-Cl": {"shortest_A": 3.19}, "Cl-Ru": {"shortest_A": 2.4, "within_2.96_A": {"for_each_atom": 2.0, "mean_A": 2.5}}}, "the_leads'_atoms_that_it_touches_beyond_that_range": {"Ru": {"atoms": 8, "mean_bader_charge_e": -2.22}, "Al": {"atoms": 3, "mean_bader_charge_e": 1.91}}}, "the leads' deeper relaxed planes": {"lower Ru2Al3": {"Ru": {"atoms": 8, "mean_bader_charge_e": -2.96}, "Al": {"atoms": 12, "mean_bader_charge_e": 1.98}}, "upper Ru2Al3": {"Al": {"atoms": 12, "mean_bader_charge_e": 1.99}, "Ru": {"atoms": 8, "mean_bader_charge_e": -2.98}}}, "net_bader_charge_e_per_nm2": {"Cl": -5.3}}, "notes": ["From the bottom up, the repeat's layers of atoms around the Cl are 6 Al + 4 Ru / 4 Cl / 1 Cl / 6 Al + 4 Ru / 6 Al + 4 Ru, with 2.5, 0.7, 1.7 and 2.2 Å between their mean heights. One plane there is crossed by no bond of under 3.05 Å between the leads' atoms.", "A small or negative work, as in RPBE, is unsure, since these methods have no long-range dispersion and only r²SCAN relaxed the gap. A negative one can mean that the rearranged halves lie lower, or that the faces repel at that gap in that method."], "structure": {"about": "The relaxed slab. Its first 20 atoms and its next 20 are perfect crystal, which the lower and the upper lead continue.", "cell_A": [[7.467, 0.0, 0.0], [2.5361, 8.3256, 0.0], [0.0, 0.0, 38.0]], "atoms_A": [["Ru", 3.348, 5.804, 8.676], ["Ru", 2.08, 1.641, 8.676], ["Ru", 7.923, 6.685, 8.676], ["Ru", 6.655, 2.522, 8.676], ["Al", 6.085, 4.97, 8.676], ["Al", 4.817, 0.807, 8.676], ["Al", 5.186, 7.519, 8.676], ["Al", 3.918, 3.356, 8.676], ["Al", 0.0, 0.0, 8.676], ["Al", 1.268, 4.163, 8.676], ["Ru", 3.982, 7.885, 6.5], ["Ru", 2.714, 3.722, 6.5], ["Ru", 6.021, 0.44, 6.5], ["Ru", 7.289, 4.603, 6.5], ["Al", 6.719, 7.051, 6.5], ["Al", 5.451, 2.888, 6.5], ["Al", 3.284, 1.274, 6.5], ["Al", 4.552, 5.437, 6.5], ["Al", 0.634, 2.081, 6.5], ["Al", 1.902, 6.244, 6.5], ["Al", 2.348, 7.585, 26.504], ["Al", 1.079, 3.423, 26.504], ["Al", 4.997, 6.778, 26.504], ["Al", 3.729, 2.616, 26.504], ["Al", 5.897, 4.23, 26.504], ["Al", 4.629, 0.067, 26.504], ["Ru", 7.734, 5.945, 26.504], ["Ru", 6.466, 1.782, 26.504], ["Ru", 3.16, 5.064, 26.504], ["Ru", 1.892, 0.901, 26.504], ["Al", 1.714, 5.504, 28.68], ["Al", 0.445, 1.341, 28.68], ["Al", 4.363, 4.697, 28.68], ["Al", 3.095, 0.534, 28.68], ["Al", 5.263, 2.148, 28.68], ["Al", 6.531, 6.311, 28.68], ["Ru", 7.1, 3.863, 28.68], ["Ru", 8.368, 8.026, 28.68], ["Ru", 2.526, 2.982, 28.68], ["Ru", 3.794, 7.145, 28.68], ["Ru", 4.028, 7.859, 15.236], ["Ru", 2.758, 3.709, 15.226], ["Ru", 5.985, 0.443, 15.229], ["Ru", 7.236, 4.626, 15.23], ["Al", 6.66, 7.076, 15.184], ["Al", 5.416, 2.893, 15.197], ["Al", 3.32, 1.263, 15.202], ["Al", 4.614, 5.406, 15.176], ["Al", 0.637, 2.091, 15.077], ["Al", 1.894, 6.236, 15.04], ["Ru", 2.095, 1.635, 13.016], ["Ru", 3.365, 5.801, 13.007], ["Ru", 6.645, 2.524, 13.011], ["Ru", 7.905, 6.693, 13.004], ["Al", 4.816, 0.812, 13.019], ["Al", 6.087, 4.968, 13.005], ["Al", 3.921, 3.354, 13.019], ["Al", 5.192, 7.518, 13.004], ["Al", 1.267, 4.158, 13.064], ["Al", 0.005, 0.004, 13.068], ["Ru", 2.715, 3.722, 10.85], ["Ru", 3.98, 7.886, 10.845], ["Ru", 7.291, 4.603, 10.845], ["Ru", 6.022, 0.44, 10.848], ["Al", 5.452, 2.889, 10.839], ["Al", 6.72, 7.052, 10.831], ["Al", 4.552, 5.437, 10.834], ["Al", 3.284, 1.275, 10.839], ["Al", 1.902, 6.244, 10.845], ["Al", 0.635, 2.081, 10.848], ["Al", 1.73, 5.572, 20.166], ["Al", 0.391, 1.155, 20.21], ["Al", 4.426, 4.666, 19.907], ["Al", 3.167, 0.526, 20.019], ["Al", 5.203, 2.17, 19.95], ["Al", 6.452, 6.332, 19.938], ["Ru", 7.089, 3.886, 19.912], ["Ru", 8.31, 8.016, 20.016], ["Ru", 2.531, 2.992, 19.91], ["Ru", 3.851, 7.108, 19.981], ["Al", 1.076, 3.431, 22.113], ["Al", 2.344, 7.556, 22.159], ["Al", 3.727, 2.61, 22.144], ["Al", 5.019, 6.775, 22.18], ["Al", 4.625, 0.073, 22.192], ["Al", 5.887, 4.228, 22.141], ["Ru", 6.446, 1.803, 22.153], ["Ru", 7.699, 5.95, 22.162], ["Ru", 1.904, 0.908, 22.169], ["Ru", 3.204, 5.046, 22.149], ["Al", 0.442, 1.347, 24.331], ["Al", 1.715, 5.5, 24.319], ["Al", 3.094, 0.535, 24.351], ["Al", 4.367, 4.698, 24.341], ["Al", 6.534, 6.31, 24.349], ["Al", 5.257, 2.153, 24.343], ["Ru", 8.371, 8.03, 24.337], ["Ru", 7.097, 3.862, 24.329], ["Ru", 3.794, 7.145, 24.334], ["Ru", 2.529, 2.983, 24.328], ["Cl", 3.888, 7.474, 17.603], ["Cl", 7.101, 5.273, 17.674], ["Cl", 0.736, 2.348, 18.323], ["Cl", 3.389, 4.008, 17.667], ["Cl", 5.527, 0.448, 17.66]]}, "run_times": ["r²SCAN relaxation of a bulk crystal, in our DFT code (5 atoms): 29 s on 8 vCPUs (AMD EPYC).", "r²SCAN relaxation of the bulk crystals on their common plane lattice, in our DFT code (5 atoms): 45 s on 16 vCPUs (AMD EPYC).", "search for the stack's forms with the learned potentials PET-MAD-XS and PET-MAD, 4 runs (105 atoms): 853 to 1,326 s each on 16 vCPUs (AMD EPYC, Intel Xeon).", "r²SCAN relaxation of the stack, in our DFT code, 13 runs (100 to 110 atoms): 162 to 1,998 s each on 16 vCPUs (AMD EPYC, Intel Xeon).", "r²SCAN single point of a strained bulk crystal, in our DFT code (5 atoms): 75 s on 16 vCPUs (AMD EPYC).", "r²SCAN single point, in our DFT code, 5 runs (52 to 105 atoms): 316 to 1,421 s each on 16 vCPUs (AMD EPYC, Intel Xeon).", "search for the weakest cut with the learned potentials PET-MAD-XS and PET-MAD, 2 runs (105 atoms): 204 to 242 s each on 16 vCPUs (AMD EPYC).", "r²SCAN relaxation of one of the parted halves, in our DFT code, 12 runs (51 to 54 atoms): 57 to 246 s each on 16 vCPUs (Intel Xeon).", "PBEsol relaxation of a bulk crystal, in our DFT code (5 atoms): 41 s on 16 vCPUs (Intel Xeon).", "PBEsol single point, in our DFT code, 3 runs (52 to 105 atoms): 151 to 1,413 s each on 16 vCPUs (AMD EPYC, Intel Xeon).", "RPBE relaxation of a bulk crystal, in our DFT code (5 atoms): 35 s on 16 vCPUs (Intel Xeon).", "RPBE single point, in our DFT code, 3 runs (52 to 105 atoms): 188 to 459 s each on 16 vCPUs (AMD EPYC, Intel Xeon).", "r²SCAN transmission in our DFT code, 3 runs (205 atoms): 57 to 68 s each on one H100.", "PBEsol transmission in our DFT code (205 atoms): 50 s on one H100.", "LAK transmission in our DFT code (205 atoms): 81 s on one H100."]}